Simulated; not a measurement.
{"fragment": "Mo(CO)5", "formula": "MoC5O5", "face": "tetragonal MoSi₂(110)", "about": "Part of a network of reactions for the thermal atomic layer deposition of MoSi2 on itself. The slab was cut from the crystal at rev-vdW-DF2's lattice (a = 3.215, c = 7.867 Å), and is 6.8 Å thick, with its lowest 50% of atoms held and Mo and Si outermost. In rev-vdW-DF2 its surface energy is 8% above that of the lowest face that was tried, (112), at chemical potentials midway between those of the film's equilibria with its two neighbouring solids. In rev-vdW-DF2's tests of this slab with Cl, CO and an adatom, a finer k-mesh than the energies' moved an energy of adsorption by up to 0.005 eV (0.2%), a wider cell (where the site was the same) by 0.007 eV (0.3%), and more held layers by 0.04 eV (2.1%), where the percentages are of those energies' mean size. The film is taken to be this form of the crystal, though it may grow in another, or be amorphous.", "method": "Plane-wave PAW DFT. rev-vdW-DF2 made the structures and vibrations, from starts that learned potentials proposed, and r²SCAN+rVV10, optB88-vdW and RPBE are single points on those structures. optB88-vdW is close kin to rev-vdW-DF2, so their agreement shows little, and RPBE has no dispersion, so it binds large fragments too weakly. A star marks what is adsorbed. Each fragment is alone in its cell on a clean face, where a film that grows is crowded and rough. Energies are electronic, with no zero-point energy unless they say so. The slab is Mo36Si72, with its lowest 54 atoms held, in a cell of 1.61 nm² by 25 Å, with a dipole correction. Its k-mesh is 2×2 shifted for structures and 3×3 shifted for energies, which are extrapolated from a Gaussian smearing of 0.2 eV. Each energy had a search for lower electronic states. rev-vdW-DF2's also tested for a magnet, and the other methods have spin only where it found one. Free molecules and solids were relaxed in rev-vdW-DF2 too, in cells and meshes of their own, and each method has one cutoff for them and the slab. Atoms count as bonded within 1.22 times the sum of their covalent radii plus 0.1 Å, and hollows of different stacking aren't told apart. Wavenumbers are with the slab held still, so by the reduced mass the stretch of a bond to one of its atoms is too low, by up to about half where that atom is much the lighter.", "search": "The learned potential PET-MAD relaxed 112 starts, which were made by docking it at random sites. It then tried 96 changes to the lowest. Another learned potential relaxed 144 more starts. DFT relaxed 5 of the proposed structures.", "known_errors": ["Against 9 binding energies of H, O and small molecules on Ru, Rh and Ir, derived from measurements, the mean absolute error was 0.33 eV (29% of the mean size) in rev-vdW-DF2, 0.49 (43%) in r²SCAN+rVV10, 0.33 (29%) in optB88-vdW and 0.29 (25%) in RPBE. In rev-vdW-DF2, all of them were too strong. RPBE's error is mostly that of NH₃ and two alkanes, which it binds too weakly or not at all. In rev-vdW-DF2, 7 differences between them of over 0.2 eV (0.61 on average) were 25% off, and 100% had the right sign. So rev-vdW-DF2 missed our pass mark (0.2 eV and 25%, with differences under 50% off and 85% right in sign). Trends between faces are barely tested. No measured case had a halogen, a precursor or a large ligand, or was on Mo or a compound.", "In all 26 whole reactions that were checked against tabulated enthalpies (of metal halides, carbonyls and RuO₄), all four methods put the way from the gaseous precursor to the film too far uphill, by a mean 1.6 to 1.9 eV a molecule (47% to 57% of the mean size). Their spread doesn't show this error, and how it's shared among the steps is unknown.", "A random 75 early fragments were searched again, about three times as hard and from another seed. In rev-vdW-DF2 that found a state over 0.1 eV lower (3% of a mean formation energy) in 6 of them, by at most 0.8 eV. The larger ones among them had had about 50 to 65 starts on PET-MAD, where later ones have 112."], "first_starts_that_became_something_else_on_PET-MAD": {"Mo(CO)4* + CO*": 56, "Mo(OCCO)(CO)3*": 9, "Mo(CO)3* + 2 CO*": 6, "MoO(OCCO)(CCO)* + CO*": 1}, "formation_energy_eV": {"reaction": "Mo(solid) + 5 CH4(g) + 5 H2O(g) → Mo(CO)5* + 15 H2(g)", "rev-vdW-DF2": 7.03, "r²SCAN+rVV10": 8.29, "optB88-vdW": 6.57, "RPBE": 9.16, "range": "2.59 eV, 33% of their mean size (1.72 eV without RPBE)", "signs": "agree"}, "in_rev-vdW-DF2": {"bonded": "Mo to 2 Mo and 2 Si; C to 1 Mo (×2); O to 1 Mo (×2); C to 1 Mo and 2 Si", "bonds_to_the_slab_Å": {"Mo1–Si(s)": [2.48, 2.62], "Mo1–Mo(s)": [3.04, 3.19], "C2–Mo(s)": [2.03], "C6–Mo(s)": [2.43], "O7–Mo(s)": [2.52], "C10–Si(s)": [1.98, 2.08], "C10–Mo(s)": [2.3], "O11–Mo(s)": [2.13]}, "own_bonds_Å": {"Mo1–C2": 2.67, "C2–O3": 1.17, "Mo1–C4": 2.03, "C4–O5": 1.15, "Mo1–C6": 1.93, "C6–O7": 1.2, "Mo1–C8": 2.0, "C8–O9": 1.16, "Mo1–C10": 2.41, "C10–O11": 1.3}, "bader_charge_e": -2.04, "bader_charges_e": {"Mo1": 1.09, "C2": 0.63, "O3": -1.11, "C4": 0.89, "O5": -1.08, "C6": 0.54, "O7": -1.14, "C8": 0.79, "O9": -1.12, "C10": -0.46, "O11": -1.06}, "work_function_eV": {"clean": 4.45, "with_it": 5.15}, "d_band_centre_of_the_bonded_atoms_when_clean_eV": -0.11, "largest_move_of_a_slab_atom_Å": 0.3, "wavenumbers_cm-1": "35 48 52 56 82 97 101 129 138 143 171 194 304 321 345 373 379 397 418 420 426 437 469 472 498 522 534 567 1187 1700 1833 1923 2004", "structure_Å": "Mo1 0.00 0.00 2.05; C2 -1.07 2.44 1.92; O3 -1.38 2.91 2.95; C4 -0.88 -0.15 3.88; O5 -1.36 -0.30 4.91; C6 0.94 -1.65 2.37; O7 1.61 -2.64 2.44; C8 1.53 1.01 2.87; O9 2.40 1.61 3.35; C10 -2.26 -0.60 1.46; O11 -2.94 -1.56 2.00; Si(s) -0.91 -0.84 -0.10; Si(s) 1.56 0.76 0.09; Mo(s) -0.79 2.04 -0.05; Mo(s) 1.40 -2.01 0.01; Si(s) -3.06 0.76 0.25; Mo(s) -3.16 -2.08 -0.05"}, "doubts": ["Some of these results are doubtful; see the notes after them."], "notes_on_the_results": {"doubts": ["It has a pose 0.54 eV lower in rev-vdW-DF2 that counts as broken, though its Mo–C distance is only 2.95 Å, so its energy depends on where a bond is taken to end.", "In DFT 4 of its 5 starts didn't stay whole, and the lowest of those became Mo(CO)4* + CO*, so this minimum may be a high and short-lived one, whose energy is no guide to how strongly the face binds it."]}, "run_times": ["a search for a fragment's poses with the learned potential PET-MAD (119 atoms): 1,554 s on 16 vCPUs (AMD EPYC).", "relaxations with a learned potential, and not DFT (119 atoms): 50 s on one shared H100.", "rev-vdW-DF2 relaxation of a slab, 6 runs (108 to 119 atoms): 53 to 924 s each on 16 vCPUs (AMD EPYC, Intel Xeon).", "rev-vdW-DF2 single point on a slab, with a search for lower electronic states, 3 runs (108 to 119 atoms): 39 to 999 s each on 16 vCPUs (AMD EPYC, Intel Xeon).", "r²SCAN+rVV10 single point on a slab, with a search for lower electronic states, 2 runs (108 to 119 atoms): 594 to 768 s each on 16 vCPUs (Intel Xeon).", "optB88-vdW single point on a slab, with a search for lower electronic states, 2 runs (108 to 119 atoms): 76 to 149 s each on 16 vCPUs (AMD EPYC, Intel Xeon).", "RPBE single point on a slab, with a search for lower electronic states, 2 runs (108 to 119 atoms): 73 to 95 s each on 16 vCPUs (AMD EPYC, Intel Xeon).", "rev-vdW-DF2 force constants of an adsorbate by finite differences in the DFT code, 2 runs (119 atoms): 640 to 906 s each on 16 vCPUs (AMD EPYC, Intel Xeon)."]}